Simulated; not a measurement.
{"formula": "Fe2Co3", "space_group": "C2/m", "property": "magnetocrystalline anisotropy and orbital moments", "method": {"name": "r²SCAN with spin–orbit coupling, in the projected form, by second variation, summed by tetrahedra, without the spins' canting", "program": "dft", "known_error": "On 20 ferromagnetic metals in our tests, given their measured structures and orders, it had the measured easy direction for 16 and the anisotropy constant within a factor of two for 10, but another order can reverse its sign. r²SCAN has no unique form for spins that can tilt. On 60 random magnets with small cells, in the DFT code but with smearing, older PAW data and coarser k-meshes, the spin–orbit part in its multicollinear form, which we trust less, differed from the projected form's by a median of 21%, and had the other sign for 6."}, "notes": ["Spin–orbit coupling is added to the collinear state by second variation. In r²SCAN the spin moments within atomic spheres are Fe 2.92, Co1 2.04, Co2 2.04 μB. The magnetic atoms are taken to be those of Fe, Co1 and Co2.", "The anisotropy field is 2K/M, the magnetic hardness is √(K/μ₀M²), and the bound on the energy product is for a coercivity as large as that field.", "The anisotropy is for 0 K, and includes the dipolar energy. We haven't tested the orbital moments against measurements.", "An element's sites are numbered as they come in the structure.", "The remaining notes are on the crystal's structure and ground state.", "r²SCAN puts the magnetic metals Cr, Fe and Co too low in energy beside many of their compounds, so one that has been made can seem unstable, most of all where that element is among its competing phases.", "r²SCAN can give a metal moments that are too large, or that the real one lacks, and can choose the wrong order."], "caution": "The crystal's structure or ground state is in some doubt; see the notes after the results.", "values": {"anisotropy_constant_MJ_per_m3": 0.25, "anisotropy_energy_meV_per_magnetic_atom": 0.018, "easy_axis": "[203]", "hard_axis": "[−0.04 0 1]", "direction_is_clear_of_the_k_point_error": true, "anisotropy_field_T": 0.27, "magnetic_hardness_parameter": 0.24, "bound_on_the_energy_product_kJ_per_m3": 450, "spin_magnetisation_T": 2.34, "orbital_moments_μB": {"spins along [203]": {"Fe": 0.053, "Co1": 0.077, "Co2": 0.074}, "spins along b": {"Fe": 0.053, "Co1": 0.075, "Co2": 0.075}}}, "structure": {"cell": {"a": 11.669, "b": 3.987, "c": 2.453, "beta": 98.22}, "sites": [["Fe", "4i", 0.398, 0, 0.6015], ["Co", "2a", 0, 0, 0], ["Co", "4i", 0.199, 0, 0.7912]], "relaxed_in": "r²SCAN", "starting_structure": "a calculated one from the Alexandria database"}, "ground_state": {"method": "r²SCAN", "program": "dft", "energy_above_hull_meV_per_atom": 66, "magnetic_order": "ferromagnetic"}, "notes_on_the_results": {"notes": ["The easiest direction is [203]. Spins along b cost 0.0180 meV per magnetic atom more, and along [−0.04 0 1], the hardest, 0.0228. The barrier between the first two is K = 0.255 MJ/m³, to within about 0.035 from the k-points and how they are summed.", "In meV per magnetic atom, the energy along b less that along [203] is made of +0.0167 from spin–orbit coupling in second variation with smearing, +0.0003 from removing the smearing and +0.0009 from the dipolar fields between the atoms (without a sample's shape). Half the change in each element's spin–orbit energy is Fe −0.0008, Co +0.0170. That splits what two elements cause together equally between them, and would add up to the first part if second order were exact.", "Orbital moments are means over a site's atoms, projected on orthogonalised (Löwdin) atomic orbitals, in second variation, and positive where parallel to the atom's spin.", "The dipolar part is summed over the spin density of the run without spin–orbit coupling. It leaves out each atom's field on itself, taking an atom to be all the points that lie nearest to it.", "In its projected form, r²SCAN sees the spin density only along the direction that is being tested, so a tilt of the spins away from that direction has no exchange field. Symmetry lets the spins cant when they lie along some of these directions. The projected form leaves out the energy of that canting, which can exceed the whole anisotropy, and reverse its sign.", "The finest k-mesh has 6,144 points. The directions' energies are summed on it by tetrahedra, which have no smearing but converge more slowly with the k-mesh. The density, the spin and orbital moments and the elements' shares have a Gaussian smearing of 0.1 eV. The PAW data and the cutoff, of 561 eV, are the defaults of the DFT code.", "The remaining notes are on the crystal's structure and ground state.", "Another structure of this formula, one from Alexandria in space group I4/mmm, lies 66 meV per atom below the crystal."]}, "run_times": {"this_property": ["r²SCAN single point (5 atoms, 768 k-points, spin-polarised): 48 s on 4 vCPUs (Intel Xeon).", "NumPy and SciPy, dipolar sum over the spin density: 4 s on 4 vCPUs (Intel Xeon).", "r²SCAN single point with force-theorem magnetic anisotropy, continued from the converged state (5 atoms, 768 k-points, 6,144-point k-mesh for the non-self-consistent bands, spin-polarised): 8.9 min on 4 vCPUs (Intel Xeon).", "Together these used 39 vCPU-minutes."]}}